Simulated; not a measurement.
{"formula": "Gd2Ag", "space_group": "I4/mmm", "property": "magnetic ground state among collinear orders", "method": {"name": "r²SCAN", "program": "dft", "known_error": "On compounds whose moments are Gd's in our tests, it told rightly whether a magnet has a net moment or is an antiferromagnet in 74 of 88, and gave a net moment to 14 of the 68 antiferromagnets. Its competing phases and elements may have used any of our builds. Put on one zero, their energies agreed within 0.13 meV per atom in nine of ten, but about one magnetic run in fifty ended in another state."}, "notes": ["The moments are spins alone, and a site's is that within a sphere whose radius is about 0.4 of its atom's shortest bond.", "r²SCAN can choose the wrong magnetic order in a metal."], "caution": "Some of these results are doubtful; see the notes after them.", "structure": {"cell": {"a": 3.657, "c": 12.252}, "sites": [["Gd", "4e", 0, 0, 0.3515], ["Ag", "2a", 0, 0, 0]], "relaxed_in": "r²SCAN", "starting_structure": "a calculated one from the Alexandria database"}, "values": {"magnetic_order": "ferromagnetic", "kind_of_order_is_decided_in_this_method": true, "net_moment_μB_per_formula_unit": 16.04, "magnetisation_T": 2.28, "site_moments_μB": {"Gd": 7.44}, "spin_polarisation_at_fermi_level_percent": -12, "list_of_orders": [{"order": "parallel spins", "energy_meV_per_magnetic_atom": 0}, {"order": "spins opposed in none of the Gd–Gd pairs at 3.58 Å and 1/5 at 3.65 Å", "energy_meV_per_magnetic_atom": 52}, {"order": "spins opposed in half of the Gd–Gd pairs at 3.58 Å and 3/5 at 3.65 Å", "energy_meV_per_magnetic_atom": 72}, {"order": "spins opposed in 1/4 of the Gd–Gd pairs at 3.58 Å and 2/5 at 3.65 Å", "energy_meV_per_magnetic_atom": 83}, {"order": "spins opposed in all of the Gd–Gd pairs at 3.58 Å and none at 3.65 Å", "energy_meV_per_magnetic_atom": 170}]}, "ground_state": {"method": "r²SCAN", "program": "dft", "energy_above_hull_meV_per_atom": 0}, "notes_on_the_results": {"notes": ["By their coarse meshes of k-points, the list's energies can be several meV off.", "The polarisation is averaged over about 0.1 eV, and is negative since it favours the minority spin.", "This is the lowest state found from nine collinear starts. The list's distances and energies, per Gd, are from rougher runs with fewer k-points, on the structure relaxed from parallel spins. With the two compared states relaxed and with the full k-points, the best other state lies 44 meV per Gd higher. The list leaves out further states, from +104 up."]}}